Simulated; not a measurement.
{"formula": "FeNi9Ge2", "space_group": "P4/mmm", "property": "magnetic ground state among collinear orders", "method": {"name": "r²SCAN", "program": "dft", "known_error": "On metals of V to Ni other than oxides and halides in our tests, it told rightly whether a magnet has a net moment or is an antiferromagnet in 82 of 96, made strong magnets' net moments 14% too large on average, and gave moments to 13 of 22 that have no magnetic order. Its competing phases and elements may have used any of our builds. Put on one zero, their energies agreed within 0.13 meV per atom in nine of ten, but about one magnetic run in fifty ended in another state."}, "notes": ["The moments are spins alone, and a site's is that within a sphere whose radius is about 0.4 of its atom's shortest bond.", "A label such as Ni1 counts that element's sites, in the structure's order.", "Moments that are too large can reverse the polarisation's sign, as they do in iron.", "r²SCAN puts the magnetic metals Cr, Fe and Co too low in energy beside many of their compounds, so one that has been made can seem unstable, most of all where that element is among its competing phases.", "In our tests r²SCAN made most magnetic metals' net moments too large, a few by over half. A weak moment can be several times too large, and even a large one may not be real."], "caution": "Some of these results are doubtful; see the notes after them.", "values": {"magnetic_order": "ferromagnetic", "kind_of_order_is_decided_in_this_method": false, "net_moment_μB_per_formula_unit": 6.33, "magnetisation_T": 0.56, "site_moments_μB": {"Fe": 3.24, "Ni1": 0.78, "Ni3": 0.23, "Ni4": 0.59}, "spin_polarisation_at_fermi_level_percent": -57, "list_of_orders": [{"order": "parallel spins", "energy_meV_per_magnetic_atom": 0}, {"order": "spins opposed in none of the Fe–Fe pairs at 3.54 Å, none at 5.00 Å and all at 10.55 Å", "energy_meV_per_magnetic_atom": 2.7}, {"order": "spins opposed in 1/4 of the Fe–Fe pairs at 3.54 Å, half at 5.00 Å and none at 10.55 Å", "energy_meV_per_magnetic_atom": 39}, {"order": "spins opposed in half of the Fe–Fe pairs at 3.54 Å, half at 5.00 Å and all at 10.55 Å", "energy_meV_per_magnetic_atom": 52}, {"order": "spins opposed in all of the Fe–Fe pairs at 3.54 Å, none at 5.00 Å and all at 10.55 Å", "energy_meV_per_magnetic_atom": 69}]}, "structure": {"cell": {"a": 3.536, "c": 10.551}, "sites": [["Fe", "1a", 0, 0, 0], ["Ni", "1c", 0.5, 0.5, 0], ["Ni", "2e", 0, 0.5, 0.5], ["Ni", "2h", 0.5, 0.5, 0.3334], ["Ni", "4i", 0, 0.5, 0.1639], ["Ge", "2g", 0, 0, 0.3328]], "relaxed_in": "r²SCAN", "starting_structure": "a calculated one from the Alexandria database"}, "ground_state": {"method": "r²SCAN", "program": "dft", "energy_above_hull_meV_per_atom": 12}, "notes_on_the_results": {"notes": ["By their coarse meshes of k-points, the list's energies can be several meV off.", "The polarisation is averaged over about 0.1 eV, and is negative since it favours the minority spin.", "The magnetic order is undecided, since the lowest states are too close to rank with confidence. One of them has opposed spins and no net moment, and the values are for another.", "This is the lowest state found from ten collinear starts. The list's distances and energies, per magnetic atom, are from rougher runs with fewer k-points, on the structure relaxed from parallel spins. With the two compared states relaxed and with the full k-points, the best other state lies 3.8 meV per magnetic atom higher. The list leaves out further states, from +60 up. The atoms that count as magnetic here are all of the Fe and 5/9 of the Ni."]}}